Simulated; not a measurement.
{"film": "amorphous In–Ga–Zn oxide (In:Ga:Zn = 2:1:1)", "defect": "one H in an oxygen vacancy", "method": "Plane-wave PAW DFT in VASP 6.6.1, with the potentials In_d, Ga_d_GW, Zn, O and H, at 450 eV, in a periodic amorphous cell of about 72 metal atoms, made self-consistent at the one k-point (¼, ¼, ¼). Each run begins with a rough one in PBEsol, which in a charged cell gives a BRMIX warning, as it starts from neutral atoms. Every run is a single point at a structure that r²SCAN relaxed in our DFT code, in a cell that a learned potential had quenched. A defect's structure is a minimum from a search about one site. It needn't be the lowest there, nor its charge the stable one. The cell has one defect for about 100 O, and a uniform background cancels any charge. Its O are matched to the perfect film's by the least movement, which also names any vacant site, and a distance from the defect is from the nearest of that site and its H. r²SCAN and LAK are meta-GGAs, and HSE06 is a screened hybrid. A shift is a core electron's binding energy, as XPS sees it, less its element's mean in the perfect cell. An initial-state shift has no hole, and is that of the depth of r²SCAN's 1s level, for the metals too. A shift with the hole comes from the cost in total energy of taking an electron from one atom's O 1s, In 3d, Ga 2p or Zn 2p shell and out of the cell, while the valence electrons relax, without spin, and the atoms and the other core electrons are held. That cost less the 1s level's depth is set against its mean over eight O, or two atoms of that metal, drawn at random from the perfect cell, and the difference is added to the initial-state shift. A defect's cell is aligned with the perfect one on the levels of the half of the atoms that lie furthest from the defect. The atoms described are any hydroxyl's O, the nearest metal to any H on metal and, where electrons are trapped, the nearby metal or pair of metals whose spheres gain most s electrons in r²SCAN. Beside an H, those must also match the metals that hold the electrons in our DFT code. If that leaves no O or no metal, the most changed one is added, which is that within 4 Å whose 1s level the defect moves most, up or down. In, Ga and Zn count as bonded to O within 2.65, 2.35 and 2.5 Å, and to H within 2.45, 2.2 and 2.25, and H to O within 1.3.", "film's_making": "The film is modelled by 8 cubic, periodic and stoichiometric cells of 171 atoms, with no surface and no hydrogen of their own. A learned potential cooled each from a melt, at 10 K/ps from 1,900 to 700 K, at no pressure. r²SCAN relaxed the cells to zero pressure, though a cube keeps a shear stress of about 1 GPa, and aged them: it put a vacancy (neutral, and +2) or a proton at each O, or a hydride beside each metal atom, relaxed, undid that and relaxed again, and kept any form that was over 0.04 eV lower with no O–O or metal–metal bond. A wider search can still find lower ones. A sputtered or ALD film isn't made so, and its structure may differ.", "known_errors": "An initial-state shift can have the wrong sign beside a defect: in our first 450 or so defects, r²SCAN's hole added 0.4 to 1.0 eV at a hydroxyl, and took 0.3 to 1.0 eV from a metal with trapped electrons, 0.2 ± 0.1 from a hydride's metal and 0.1 ± 0.2 from an O beside a vacancy. Beside a charged defect that was alone, with no free carriers, the shifts would be roughly 0.2 eV higher for each positive charge and lower for each negative one, which can be 100% of them, and that isn't added. The few drawn atoms leave the zero of the shifts with a hole unsure by about 0.04 eV, or 8% of a shift of 0.5 eV. In five defects' cells, a cutoff of 600 eV or four k-points moved r²SCAN's shifts by at most 0.01 eV, or 2% of their mean size. Between gases, such shifts were within about 5% of those of PySCF with all electrons, though each metal had only two or three gases. No larger cell was tried, and no second code has repeated a film.", "lab_check": "Against hydroxyls' measured O 1s shifts in eight crystalline hydroxides and oxyhydroxides, r²SCAN's were 14% (0.16 eV) off on average, mostly too small, which passes our bar of 25%. LAK's and HSE06's were 12% off. In amorphous InGaZnO₄, ZnGa₂O₄ and ZnAl₂O₄, seven separations of O 1s from a metal's line, less the same in that metal's own oxide, were 92% (0.23 eV) off in r²SCAN, which misses that bar, though the sources themselves scatter by 0.1 to 0.3 eV. The shifts of metal–metal bonds in GaSe and InSe had the right sign and were 33% too small, but are too few for a test. No shift at a vacancy or a hydride was checked.", "series": "XPS shifts: single H atoms in oxygen vacancies in amorphous In–Ga–Zn oxide (In:Ga:Zn = 2:1:1)", "cell": {"name": "cell 3, site 140", "atoms_with_no_defect": "In36 Ga18 Zn18 O99", "side_Å": 13.0, "film's_density_g/cm³": 6.1}, "charge": "+1", "hydrogen_is": "H on metal", "metals_about_the_vacant_site_in_the_perfect_film": "GaZn2", "atoms_within_4_Å_of_the_defect_or_described_below,_by_their_numbers_in_this_cell,_xyz_in_Å": "the vacant site: 0.15 -0.28 0.28; H 170: 0.00 0.00 0.00; Ga 38: -0.68 -0.45 -1.39; Zn 67: 1.07 1.48 0.31; O 143: 2.71 0.58 0.13; Zn 57: 2.80 -1.26 0.65; O 129: -2.30 -1.40 -0.96; O 99: -1.22 0.96 -2.41; O 155: 1.54 -2.39 1.76; O 132: 0.08 -1.85 -2.33; Zn 60: 0.19 -1.58 2.99; O 108: 0.37 2.94 -0.66; O 79: -1.14 -2.54 1.94; O 152: 0.95 2.44 2.04; Zn 55: -2.69 -1.91 0.98; Ga 39: -1.12 2.70 -1.68; O 109: -0.29 0.18 3.65; Ga 45: 0.43 -3.71 0.96; O 167: -2.05 2.23 2.10; In 21: 1.66 0.97 3.55; Zn 54: -1.41 -3.11 -1.83; O 107: -0.86 -4.07 -0.34", "atoms": [{"line": "O 1s of atom 79", "is": "the most changed O within 4 Å", "neighbours_(and_how_many_O_each_metal_has)": "Zn at 1.92 Å (4 O), Zn at 1.95 Å (4 O), In at 2.15 Å (6 O), Ga at 2.19 Å (5 O)", "from_the_defect_Å": 3.09, "in_the_perfect_film": "Zn at 1.88 Å (4 O), Zn at 1.89 Å (4 O), In at 2.09 Å (6 O)", "moved_from_there_Å": 0.31, "initial-state_shift_in_r²SCAN_eV": -0.27, "of_which_the_change_from_the_perfect_film_eV": 0.53, "shift_with_the_hole_eV": {"r²SCAN": -0.17, "LAK": -0.2, "HSE06": -0.22}}, {"line": "Ga 2p of atom 38", "is": "the nearest metal to an H on metal", "neighbours": "O at 1.82, 1.85 and 1.92 Å; H at 1.61 Å; nearest metal Zn at 2.79 Å", "from_the_defect_Å": 1.61, "in_the_perfect_film": "O at 1.81, 1.83, 1.88 and 1.94 Å; nearest metal Zn at 2.76 Å", "moved_from_there_Å": 0.13, "initial-state_shift_in_r²SCAN_eV": 0.74, "of_which_the_change_from_the_perfect_film_eV": 0.51, "shift_with_the_hole_eV": {"r²SCAN": 0.6, "LAK": 0.59, "HSE06": 0.63}}], "other_atoms_within_4_Å": {"columns": "the atom (and its neighbours), its distance from the defect in Å, its initial-state shift in r²SCAN, and the change in that from the perfect film, in eV", "rows": ["Zn 67 (3 O and 1 H, was 4 O) 1.85 0.47 0.93", "O 143 (GaZn2, was GaZn3) 2.71 0.11 0.23", "Zn 57 (4 O) 2.85 -0.08 -0.09", "O 129 (Ga2Zn2) 2.86 0.99 0.03", "O 99 (InGa2) 2.86 0.43 0.19", "O 155 (InGaZn2) 2.93 0.48 0.04", "O 132 (InGaZn2) 2.97 0.35 0.01", "Zn 60 (4 O) 3.01 -0.06 0.25", "O 108 (InGaZn) 3.04 -0.10 0.17", "O 152 (In3Zn) 3.32 -0.07 0.18", "Zn 55 (4 O) 3.35 -0.22 0.14", "Ga 39 (4 O) 3.37 -0.15 0.09", "O 109 (In3Zn, was In2Zn) 3.43 0.14 0.00", "Ga 45 (5 O, was 4 O) 3.51 -0.20 -0.04", "O 167 (In2Ga) 3.69 -0.05 -0.02", "In 21 (5 O) 3.81 0.02 0.07", "Zn 54 (4 O) 3.86 0.06 -0.10", "O 107 (InGaZn) 3.97 -0.39 -0.27"]}, "initial-state_shifts_in_r²SCAN_of_the_cell's_98_O": {"mean_change_from_the_perfect_film_of_the_11_within_4_Å_eV": 0.1, "greatest_eV": {"here": 0.99, "at_the_same_sites_in_the_perfect_film": 0.96}, "number_over_+0.8_eV": {"here": 1, "at_the_same_sites_in_the_perfect_film": 1}}, "rough_addition_to_the_shifts_beside_the_defect_if_it_were_alone,_with_no_background_or_free_carriers,_as_a_point_charge_in_the_film's_calculated_static_permittivity_eV": 0.19, "mean_seconds_for_one_hole_on_16_vCPUs,_with_the_last_two_starting_from_r²SCAN's_orbitals": {"the start in PBEsol": 224, "r²SCAN": 396, "LAK": 482, "HSE06": 2208}, "run_times": ["r²SCAN ground state, with core levels and field gradients, in VASP, 2 runs (171 atoms): 582 to 623 s each on 16 vCPUs (Intel Xeon).", "single points with a core hole in r²SCAN, then LAK, then HSE06, in VASP, 2 runs (171 atoms): 2,334 to 4,287 s each on 16 vCPUs (AMD EPYC, Intel Xeon).", "LAK ground state, with core levels and field gradients, in VASP (171 atoms): 1,100 s on 16 vCPUs (AMD EPYC).", "HSE06 ground state, with core levels and field gradients, in VASP (171 atoms): 2,975 s on 16 vCPUs (Intel Xeon)."]}